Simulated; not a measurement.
{"formula": "PaNpZr2N4", "space_group": "P2/m", "property": "relaxed structure and formation energy", "method": {"name": "r²SCAN", "program": "dft", "known_error": "On compounds of Pa to Cm in our tests, with or without rVV10, it missed over 50 measured formation enthalpies by 0.07 to 0.08 eV per atom and 147 volumes by 2.2% on average."}, "notes": ["A learned potential took the relaxation's first steps, and DFT finished it. No distortion of lower symmetry was looked for, except any that an order of spins or orbitals brings, so the crystal may be unstable against one.", "The values with spin–orbit coupling rest on a further run, with no atom moved and the spins started along c. All the others leave it out. With Pa to Cm we haven't tested the coupling's effect on the formation energy against measurement, and it can differ much between functionals and between programs.", "The hull is built from a list of measured and predicted phases of these elements, in the same method. Most of those were relaxed by a learned potential and then loosely by DFT, which in a few left the potential's cell as it was.", "In our tests the cohesive energies of 22 transition metals missed by 0.4 eV per atom on average, and a compound carries its elements' errors in proportion.", "In our tests the cohesive energies of Th to Cm missed by up to 1 eV per atom.", "The states at the Fermi level are averaged over about 0.1 eV.", "A label such as Zr1 counts that element's sites, in the structure's order.", "Our list of phases has no other structure of this formula, so none was compared.", "Few compounds of Pa have been made, so a missing competing phase is likelier than usual.", "A partly filled 5f shell has several states in r²SCAN, and a calculation can end in one that is up to 0.1 eV per atom above the lowest, with another gap and another ranking of the magnetic orders. In our tests, r²SCAN's volumes for metals with moments on uranium, plutonium or americium ran from 6% too small to 15% too large.", "The moments on neptunium are the spins alone, without the orbital moment, which opposes the spin and is usually as large or larger. The real moments on neptunium, and their order, may be quite different, and in many such metals they vanish.", "Protactinium and neptunium have no stable isotopes, so this crystal is radioactive.", "DFT can miss strong correlation in the 5f bands of protactinium and neptunium, so the real states at the Fermi level may be quite different.", "r²SCAN can give a metal moments that are too large, or that the real one lacks, and can choose the wrong order."], "structure": {"cell": {"a": 5.753, "b": 3.339, "c": 5.931, "beta": 108.95}, "sites": [["Pa", "1a", 0, 0, 0], ["Np", "1e", 0.5, 0.5, 0], ["Zr", "1f", 0, 0.5, 0.5], ["Zr", "1g", 0.5, 0, 0.5], ["N", "2m", 0.2366, 0, 0.7269], ["N", "2n", 0.2531, 0.5, 0.2738]], "relaxed_in": "r²SCAN", "before_relaxation": {"source": "a calculated one from the Alexandria database", "space_group": "P2/m", "cell": {"a": 5.807, "b": 3.355, "c": 5.887, "beta": 109.22}, "sites": [["Pa", "1a", 0, 0, 0], ["Np", "1e", 0.5, 0.5, 0], ["Zr", "1f", 0, 0.5, 0.5], ["Zr", "1g", 0.5, 0, 0.5], ["N", "2m", 0.2444, 0, 0.7365], ["N", "2n", 0.2536, 0.5, 0.2655]]}}, "values": {"formation_energy_eV_per_atom": -1.838, "energy_above_hull_meV_per_atom": 0, "cohesive_energy_eV_per_atom": 7.0, "band_gap_eV": 0.0, "states_at_fermi_level_per_eV_per_atom": 0.43, "unenhanced_sommerfeld_coefficient_mJ_per_K2_per_mol_of_atoms": 1.0, "density_g_per_cm3": 10.89, "volume_Å3_per_atom": 13.47, "magnetic_order": "antiferromagnetic", "kind_of_order_is_decided_in_this_method": true, "net_moment_μB_per_formula_unit": 0.0, "formation_energy_with_spin_orbit_eV_per_atom": -1.836, "band_gap_with_spin_orbit_eV": 0.0, "states_at_fermi_level_with_spin_orbit_per_eV_per_atom": 0.51, "dimensions_of_bonding": 3, "is_polar": false, "nearest_neighbours_Å": {"Zr–N": 2.28, "Pa–N": 2.43, "Np–N": 2.47}, "neighbours": {"Pa": "6 N (2 at 2.43 and 4 at 2.45 Å), 4 Np at 3.33 Å, 2 Pa at 3.34 Å and 6 Zr at 3.40 Å [PaN₆ octahedron, angles 84 to 96°]", "Np": "6 N (4 at 2.47 and 2 at 2.48 Å), 4 Pa at 3.33 Å, 2 Np at 3.34 Å and 6 Zr at 3.40 Å [NpN₆ octahedron, angles 85 to 95°]", "Zr1": "6 N (2 at 2.28 and 4 at 2.29 Å), 6 Zr (4 at 3.33 and 2 at 3.34 Å), 2 Np at 3.40 Å and 4 Pa at 3.40 Å [ZrN₆ octahedron, angles 87 to 93°]", "Zr2": "6 N (4 at 2.32 and 2 at 2.33 Å), 6 Zr (4 at 3.33 and 2 at 3.34 Å), 2 Pa at 3.40 Å and 4 Np at 3.40 Å [ZrN₆ octahedron, angles 87 to 93°]", "N1": "3 Zr (2 at 2.29 and 1 at 2.33 Å), 1 Pa at 2.43 Å and 2 Np at 2.47 Å", "N2": "3 Zr (1 at 2.28 and 2 at 2.32 Å), 2 Pa at 2.45 Å and 1 Np at 2.48 Å"}, "lowest_mixture_of_other_formulas": [{"formula": "NpZrN2", "space_group": "R-3m", "share_of_atoms": 0.5, "formation_energy_eV_per_atom": -1.798, "structure_is_by_analogy": true}, {"formula": "PaN", "space_group": "Fm-3m", "share_of_atoms": 0.25, "formation_energy_eV_per_atom": -1.785, "structure_is_from": "the Materials Project"}, {"formula": "ZrN", "space_group": "P6_3/mmc", "share_of_atoms": 0.25, "formation_energy_eV_per_atom": -1.953, "structure_is_from": "our own calculations"}], "energy_above_that_mixture_meV_per_atom": -5}, "notes_on_the_results": {"notes": ["Through its 6 N, Pa shares edges with 2 Pa, 4 Np and 6 Zr, and corners with 6 Zr. Through its 6 N, Np shares edges with 4 Pa, 2 Np and 6 Zr, and corners with 6 Zr. Through its 6 N, Zr1 shares edges with 4 Pa, 2 Np and 6 Zr, and corners with 6 Np. Through its 6 N, Zr2 shares edges with 2 Pa, 4 Np and 6 Zr, and corners with 6 Pa.", "The formation energy is relative to tetragonal Pa, α-Np, ω-Zr (lower in r²SCAN than its usual form) and N₂ molecules.", "The ZrN in the mixture lies 16 meV per atom below a measured form, which is in space group Fm-3m (COD 1538058)."]}, "run_times": {"relaxation_and_ground_state": ["The learned potential PET-OMat, first guess at the structure, which DFT may not use (8 atoms): 7 s on 4 vCPUs (AMD EPYC).", "r²SCAN single point, 7 runs (8 atoms, spin-polarised): from 41 s (100 k-points) to 92 s (324 k-points, light settings) on 4 vCPUs (Intel Xeon), summing to 9.3 min.", "r²SCAN single point, 10 runs (spin-polarised): from 30 s (16 atoms, 162 k-points, light settings) to 2.6 min (16 atoms, 432 k-points) on 16 vCPUs (Intel Xeon), summing to 14 min.", "r²SCAN relaxation, 4 runs (spin-polarised): from 2.0 min (8 atoms, 384 k-points, 7 steps) to 3.9 min (8 atoms, 864 k-points, 6 steps) on 16 vCPUs (Intel Xeon), summing to 11 min.", "r²SCAN single point with band energies (16 atoms, 432 k-points, bands at 288 k-points, spin-polarised): 2.9 min on 16 vCPUs (Intel Xeon).", "r²SCAN single point with density of states (16 atoms, 108 k-points, 864-point k-mesh for the density of states, spin-polarised): 52 s on 16 vCPUs (Intel Xeon).", "r²SCAN+SOC single point with density of states (16 atoms, 108 k-points, 864-point k-mesh for the density of states): 13 min on 16 vCPUs (Intel Xeon).", "Together these used 12 vCPU-hours."]}}